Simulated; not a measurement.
{"film": "amorphous In–Ga–Zn oxide (In:Ga:Zn = 1:3:6)", "defect": "one added H", "method": "Plane-wave PAW DFT in VASP 6.6.1, with the potentials In_d, Ga_d_GW, Zn, O and H, at 450 eV, in a periodic amorphous cell of about 72 metal atoms, made self-consistent at the one k-point (¼, ¼, ¼). Each run begins with a rough one in PBEsol, which in a charged cell gives a BRMIX warning, as it starts from neutral atoms. Every run is a single point at a structure that r²SCAN relaxed in our DFT code, in a cell that a learned potential had quenched. A defect's structure is a minimum from a search about one site. It needn't be the lowest there, nor its charge the stable one. The cell has one defect for about 100 O, and a uniform background cancels any charge. Its O are matched to the perfect film's by the least movement, which also names any vacant site, and a distance from the defect is from the nearest of that site and its H. r²SCAN and LAK are meta-GGAs, and HSE06 is a screened hybrid. A shift is a core electron's binding energy, as XPS sees it, less its element's mean in the perfect cell. An initial-state shift has no hole, and is that of the depth of r²SCAN's 1s level, for the metals too. A shift with the hole comes from the cost in total energy of taking an electron from one atom's O 1s, In 3d, Ga 2p or Zn 2p shell and out of the cell, while the valence electrons relax, without spin, and the atoms and the other core electrons are held. That cost less the 1s level's depth is set against its mean over eight O, or two atoms of that metal, drawn at random from the perfect cell, and the difference is added to the initial-state shift. A defect's cell is aligned with the perfect one on the levels of the half of the atoms that lie furthest from the defect. The atoms described are any hydroxyl's O, the nearest metal to any H on metal and, where electrons are trapped, the nearby metal or pair of metals whose spheres gain most s electrons in r²SCAN. Beside an H, those must also match the metals that hold the electrons in our DFT code. If that leaves no O or no metal, the most changed one is added, which is that within 4 Å whose 1s level the defect moves most, up or down. In, Ga and Zn count as bonded to O within 2.65, 2.35 and 2.5 Å, and to H within 2.45, 2.2 and 2.25, and H to O within 1.3.", "film's_making": "The film is modelled by 8 cubic, periodic and stoichiometric cells of 154 atoms, with no surface and no hydrogen of their own. A learned potential cooled each from a melt, at 10 K/ps from 1,900 to 700 K, at no pressure. r²SCAN relaxed the cells to zero pressure, though a cube keeps a shear stress of about 1 GPa, and aged them: it put a vacancy (neutral, and +2) or a proton at each O, or a hydride beside each metal atom, relaxed, undid that and relaxed again, and kept any form that was over 0.04 eV lower with no O–O or metal–metal bond. A wider search can still find lower ones. A sputtered or ALD film isn't made so, and its structure may differ.", "known_errors": "An initial-state shift can have the wrong sign beside a defect: in our first 450 or so defects, r²SCAN's hole added 0.4 to 1.0 eV at a hydroxyl, and took 0.3 to 1.0 eV from a metal with trapped electrons, 0.2 ± 0.1 from a hydride's metal and 0.1 ± 0.2 from an O beside a vacancy. Beside a charged defect that was alone, with no free carriers, the shifts would be roughly 0.2 eV higher for each positive charge and lower for each negative one, which can be 100% of them, and that isn't added. The few drawn atoms leave the zero of the shifts with a hole unsure by about 0.04 eV, or 8% of a shift of 0.5 eV. In five defects' cells, a cutoff of 600 eV or four k-points moved r²SCAN's shifts by at most 0.01 eV, or 2% of their mean size. Between gases, such shifts were within about 5% of those of PySCF with all electrons, though each metal had only two or three gases. No larger cell was tried, and no second code has repeated a film.", "lab_check": "Against hydroxyls' measured O 1s shifts in eight crystalline hydroxides and oxyhydroxides, r²SCAN's were 14% (0.16 eV) off on average, mostly too small, which passes our bar of 25%. LAK's and HSE06's were 12% off. In amorphous InGaZnO₄, ZnGa₂O₄ and ZnAl₂O₄, seven separations of O 1s from a metal's line, less the same in that metal's own oxide, were 92% (0.23 eV) off in r²SCAN, which misses that bar, though the sources themselves scatter by 0.1 to 0.3 eV. The shifts of metal–metal bonds in GaSe and InSe had the right sign and were 33% too small, but are too few for a test. No shift at a vacancy or a hydride was checked.", "series": "XPS shifts: added H atoms in amorphous In–Ga–Zn oxide (In:Ga:Zn = 1:3:6)", "cell": {"name": "cell 3, site 127", "atoms_with_no_defect": "In7 Ga21 Zn42 O84", "side_Å": 12.53, "film's_density_g/cm³": 5.44}, "charge": "+1", "hydrogen_is": "a hydroxyl", "atoms_within_4_Å_of_the_defect_or_described_below,_by_their_numbers_in_this_cell,_xyz_in_Å": "H 154: 0.00 0.00 0.00; O 152: 0.28 -0.86 0.33; Ga 20: -0.57 -1.10 2.01; Zn 65: 0.31 -2.29 -1.16; O 77: 1.87 -0.24 -1.85; Zn 40: 2.69 0.24 -0.22; Zn 66: 0.30 0.23 -2.76; O 146: 2.18 1.55 0.97; O 87: -0.86 -1.30 -2.41; O 76: -0.09 0.44 2.85; Ga 12: 1.69 0.85 2.59; O 72: -2.37 -1.39 1.82; O 75: -3.31 0.22 -0.36; In 1: -2.90 -1.16 -1.85; O 127: -0.54 -3.67 -0.07; O 139: 2.62 -0.80 2.58; O 140: 0.10 -2.64 2.75; Zn 53: -2.21 -3.10 0.80; Ga 26: -3.65 -0.12 1.37; O 89: -1.17 3.08 2.10; O 121: -0.56 1.64 -3.52", "atoms": [{"line": "O 1s of atom 152", "is": "a hydroxyl's O", "neighbours_(and_how_many_O_each_metal_has)": "Ga at 1.89 Å (4 O), Zn at 2.06 Å (4 O); H at 0.965 Å", "from_the_defect_Å": 0.97, "in_the_perfect_film": "Ga at 1.83 Å (4 O), Zn at 1.95 Å (4 O), Zn at 1.95 Å (4 O)", "moved_from_there_Å": 0.44, "initial-state_shift_in_r²SCAN_eV": 0.94, "of_which_the_change_from_the_perfect_film_eV": 1.3, "shift_with_the_hole_eV": {"r²SCAN": 1.8, "LAK": 1.94, "HSE06": 1.83}}, {"line": "Zn 2p of atom 40", "is": "the most changed metal within 4 Å", "neighbours": "O at 1.85, 1.88 and 1.93 Å; nearest metal Zn at 2.81 Å", "from_the_defect_Å": 2.71, "in_the_perfect_film": "O at 1.91, 1.95, 1.95 and 2.05 Å; nearest metal Zn at 2.79 Å", "moved_from_there_Å": 0.43, "initial-state_shift_in_r²SCAN_eV": 0.5, "of_which_the_change_from_the_perfect_film_eV": 0.71, "shift_with_the_hole_eV": {"r²SCAN": 0.44, "LAK": 0.41, "HSE06": 0.47}}], "other_atoms_within_4_Å": {"columns": "the atom (and its neighbours), its distance from the defect in Å, its initial-state shift in r²SCAN, and the change in that from the perfect film, in eV", "rows": ["Ga 20 (4 O) 2.36 0.01 0.28", "Zn 65 (4 O) 2.58 -0.03 0.11", "O 77 (GaZn2) 2.64 0.39 0.48", "Zn 66 (3 O) 2.79 0.69 0.41", "O 146 (GaZn2, was GaZn3) 2.85 -0.10 -0.24", "O 87 (InZn3) 2.87 0.16 -0.03", "O 76 (Ga2Zn) 2.89 0.04 0.06", "Ga 12 (4 O) 3.21 -0.17 -0.12", "O 72 (Ga2Zn) 3.29 0.25 0.09", "O 75 (InGaZn) 3.33 -0.52 -0.02", "In 1 (5 O) 3.63 -0.20 0.10", "O 127 (InZn2) 3.71 -0.30 -0.03", "O 139 (GaZn3) 3.76 0.17 0.07", "O 140 (GaZn2) 3.81 0.21 0.06", "Zn 53 (4 O) 3.89 0.03 0.10", "Ga 26 (4 O) 3.90 -0.17 0.13", "O 89 (GaZn2) 3.91 -0.37 0.07", "O 121 (Zn3) 3.92 -0.23 0.26"]}, "initial-state_shifts_in_r²SCAN_of_the_cell's_83_O_other_than_a_hydroxyl's": {"mean_change_from_the_perfect_film_of_the_11_within_4_Å_eV": 0.07, "greatest_eV": {"here": 1.01, "at_the_same_sites_in_the_perfect_film": 1.12}, "number_over_+0.8_eV": {"here": 3, "at_the_same_sites_in_the_perfect_film": 1}}, "rough_addition_to_the_shifts_beside_the_defect_if_it_were_alone,_with_no_background_or_free_carriers,_as_a_point_charge_in_the_film's_calculated_static_permittivity_eV": 0.23, "mean_seconds_for_one_hole_on_16_vCPUs,_with_the_last_two_starting_from_r²SCAN's_orbitals": {"the start in PBEsol": 264, "r²SCAN": 289, "LAK": 366, "HSE06": 2258}, "run_times": ["r²SCAN ground state, with core levels and field gradients, in VASP, 2 runs (154 to 155 atoms): 355 to 553 s each on 16 vCPUs (AMD EPYC).", "single points with a core hole in r²SCAN, then LAK, then HSE06, in VASP, 2 runs (155 atoms): 2,932 to 3,428 s each on 16 vCPUs (Intel Xeon).", "LAK ground state, with core levels and field gradients, in VASP (155 atoms): 643 s on 16 vCPUs (Intel Xeon).", "HSE06 ground state, with core levels and field gradients, in VASP (155 atoms): 2,657 s on 16 vCPUs (Intel Xeon)."]}